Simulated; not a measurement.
{"formula": "Ge4SiSe6", "space_group": "Cc", "property": "refractive index and optical absorption", "method": {"name": "r²SCAN+rVV10 by independent particles, moved to HSE06's gap, without excitons, local fields, phonons or spin–orbit coupling", "program": "dft", "known_error": "In our tests on 54 crystals with direct gaps over 1.2 eV, it missed the refractive index measured below the gap by 3% on average, while Abbe numbers were about a quarter too high, and absorption near the edge was often only half the measured."}, "notes": ["The onsets share the error of HSE06's gap. In our tests on 150 semiconductors to which it gave 1 to 4 eV, HSE06 missed the measured gap by 0.3 eV on average, and was up to about 1 eV too narrow in ionic ones.", "Coordinates of k are in the reciprocal axes of the conventional cell.", "The remaining notes are on the crystal's structure and ground state.", "The gap in r²SCAN+rVV10 is typically 20 to 30% too narrow, by our tests."], "caution": "Some of these results are doubtful; see the notes after them.", "values": {"refractive_index_at_long_wavelengths": 3.07, "electronic_permittivity": 9.42, "refractive_index_at_589_nm": 3.88, "refractive_index_at_589_nm_by_polarisation": {"along b": 3.52, "at 62° from c": 3.54, "at 27° from a": 4.52}, "birefringence_at_long_wavelengths": 0.28, "birefringence_at_589_nm": 1.005, "abbe_number": null, "onset_of_direct_absorption_at_1_per_μm_eV": 1.82, "onset_above_band_gap_eV": 0.12, "onset_of_direct_absorption_at_10_per_μm_eV": 2.09, "direct_absorption_at_589_nm_per_μm": 11, "efficiency_of_an_ideal_solar_cell_0.5_μm_thick_by_direct_absorption_percent": 24.3}, "structure": {"cell": {"a": 16.217, "b": 6.899, "c": 13.115, "beta": 124.92}, "sites": [["Ge", "4a", 0, 0.0456, 0], ["Ge", "4a", 0.0143, 0.3965, 0.3014], ["Ge", "4a", 0.1684, 0.1619, 0.7972], ["Ge", "4a", 0.3213, 0.3081, 0.1776], ["Si", "4a", 0.2636, 0.2205, 0.5879], ["Se", "4a", 0.0209, 0.2237, 0.8371], ["Se", "4a", 0.1005, 0.2747, 0.5251], ["Se", "4a", 0.1345, 0.1673, 0.2084], ["Se", "4a", 0.3037, 0.4678, 0.5134], ["Se", "4a", 0.3041, 0.0499, 0.0241], ["Se", "4a", 0.3563, 0.1923, 0.796]], "relaxed_in": "r²SCAN+rVV10", "starting_structure": "a calculated one from the Alexandria database"}, "ground_state": {"method": "r²SCAN+rVV10", "program": "dft", "energy_above_hull_meV_per_atom": 131, "magnetic_order": "none"}, "notes_on_the_results": {"notes": ["Every transition is moved up by 0.38 eV, which makes the least direct gap 1.82 eV, as in HSE06. The band gap in HSE06 is 1.69 eV, and without phonons nothing is absorbed between the two.", "The transition across r²SCAN+rVV10's least direct gap, at a point near k = (0.6, 0.2, 0.2), is weak: its Kane energy 2|p|²/m is 0.36 eV, as a mean over polarisations. The first transition at that point whose mean Kane energy is 1 eV or more lies 0.86 eV higher.", "The polarisations' onsets lie close together: their spread, from where one reaches 1 per μm to where all do, is 0.02 eV.", "Up to 9 eV, the mean ε₂, smoothed by 0.1 eV, has a peak of 13 at 4.7 eV.", "Light of 589 nm lies above the direct gap, so the index there is the real part of a complex one, which we haven't tested and which can change fast with the wavelength. The mean index doesn't rise from 656 nm to 486, where it is 3.80 and 3.71, so it has no Abbe number.", "Sunlight (AM1.5G) offers 22.7 mA/cm² above the band gap of 1.69 eV, of which a film 500 nm thick on a mirror, with no reflection at its front, absorbs 19.0 by direct transitions. With only the radiative loss of a perfect absorber with that gap, a film's efficiency would be 24.3%.", "Spin–orbit coupling, which is left out, narrows the band gap by 0.07 eV, and may move the onsets by as much."]}, "run_times": {"this_property": ["HSE06 single point with band energies (22 atoms, 24 k-points, bands at 3 k-points): 53 s on 32 vCPUs (AMD EPYC).", "r²SCAN+rVV10 single point with independent-particle optics (22 atoms, 30 k-points, 263 bands, k·p interpolation between the k-points): 57 s on 16 vCPUs (AMD EPYC).", "r²SCAN+rVV10 single point with independent-particle optics (22 atoms, 30 k-points, 1 k-point for the optics, 34 empty bands): 50 s on 16 vCPUs (AMD EPYC).", "Together these used 57 vCPU-minutes."]}}